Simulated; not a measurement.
{"formula": "AlRhF6", "space_group": "R-3", "property": "electric field gradients and quadrupole couplings", "method": {"name": "r²SCAN", "program": "dft", "known_error": "In our tests on 74 crystals, 83 quadrupole couplings of various elements lay typically 10% from the measured ones, and within 25% four times in five, though small ones can be far off."}, "notes": ["The gradients are for atoms at rest. Vzz is the tensor's principal value of largest size. A coupling is the size of eQVzz/h, for the isotope's tabulated quadrupole moment Q (Stone, IAEA, INDC(NDS)-0833, 2021).", "The remaining notes are on the crystal's structure and ground state.", "In our tests on compounds of Rh, Ir, Pd, Pt or Au with oxygen or a halogen, the gap in r²SCAN was typically 30 to 50% narrower than HSE06's, which may itself be too wide."], "values": {"sites": {"Al": {"Vzz_1e21_V_per_m2": -0.172, "asymmetry": 0.0, "Vzz_axis": "along c", "isotope": "27Al", "quadrupole_coupling_size_MHz": 0.61, "highest_NQR_line_MHz": 0.183}, "Rh": {"Vzz_1e21_V_per_m2": 0.035, "asymmetry": 0.0}, "F": {"Vzz_1e21_V_per_m2": 16.7, "asymmetry": 0.28}}}, "structure": {"cell": {"a": 4.847, "c": 13.091}, "sites": [["Al", "3a", 0, 0, 0], ["Rh", "3b", 0, 0, 0.5], ["F", "18f", 0.0182, 0.3725, 0.7459]], "relaxed_in": "r²SCAN", "starting_structure": "a calculated one from the Alexandria database"}, "ground_state": {"method": "r²SCAN", "program": "dft", "energy_above_hull_meV_per_atom": 40, "magnetic_order": "none"}, "notes_on_the_results": {"notes": ["By Löwdin's projections, Al's p orbital along the axis of Vzz holds 0.37 electrons, and the two across it 0.36 each on average. These counts move charge from anions to cations, so they compare only between sites with like neighbours, and to about 0.03 electron. In our tests an imbalance of under 0.2 electron followed the gradient poorly."]}, "run_times": {"this_property": ["r²SCAN single point with electric field gradients (8 atoms, 432 k-points): 5 s on 4 vCPUs (AMD EPYC).", "r²SCAN single point (8 atoms, 432 k-points): 6 s on 4 vCPUs (AMD EPYC).", "Together these used 44 vCPU-seconds."]}}